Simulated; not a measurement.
{"formula": "AgGeSiP3", "space_group": "Cm", "property": "point defect", "of": {"defect": "As on Si's site"}, "method": {"name": "HSE06 supercell at one k-point, with the atoms held where r²SCAN left them after a search in PBEsol, and corrected for its size", "program": "VASP 6.6.1, with our DFT code for the band gap and the permittivities, and pydefect 0.10.1 for the correction", "known_error": "Twenty donors' levels were 0.13 eV from measured ones on average, but the eight deeper than 0.1 eV were 0.3 off and the worst 1.2; those tests had no host whose gap r²SCAN closes."}, "notes": ["Charges from +1 to −3 were calculated, in a supercell of 54 atoms whose images lie 11.3 Å apart. There, at one mean-value k-point, away from Γ, VASP relaxed 20 defect structures with PBEsol, and then, with r²SCAN, the best at each charge that the defect held. A relaxation stops, often at its first step in the second functional, once it is predicted to gain under 4 meV more in the first or 8 meV in the second, and that gain is counted. One that runs out of steps may have up to 50 meV left. The size correction (after Kumagai and Oba) uses a static permittivity of 12.0 to 12.7 by axis, from our DFT code's perturbation theory with r²SCAN. That functional gives this crystal next to no gap, so the permittivity is a rough one, from a coarse k-mesh that avoids the points of high symmetry, and with the response to a field in HSE06.", "A shallow level's depth isn't the hybrid's own, since the model takes its mass and permittivity from the study in r²SCAN."], "caution": "Some of these results are doubtful; see the notes after them.", "structure": {"cell": {"a": 12.743, "b": 3.753, "c": 5.608, "beta": 115.89}, "sites": [["Ag", "2a", 0, 0, 0], ["Ge", "2a", 0.3336, 0, 0.3368], ["Si", "2a", 0.6635, 0, 0.665], ["P", "2a", 0.1735, 0, 0.9139], ["P", "2a", 0.5033, 0, 0.2928], ["P", "2a", 0.8218, 0, 0.5803]], "relaxed_in": "r²SCAN", "starting_structure": "a calculated one from the Open Quantum Materials Database"}, "values": {"host_band_gap_eV": 0.31, "stable_charges": [0, -1], "transition_levels": [{"charges": "0/-1", "above_valence_band_eV": 0.04, "below_conduction_band_eV": 0.27, "kind": "shallow acceptor"}]}, "ground_state": {"method": "r²SCAN", "program": "our DFT code", "energy_above_hull_meV_per_atom": 22, "magnetic_order": "none"}, "notes_on_the_results": {"notes": ["VASP then ran HSE06 on four of the defect's structures and on the perfect cell, with the atoms held. Those are the states that were stable in r²SCAN or might become so, and the hybrid hasn't tested any other charge. The valence-band top is the perfect cell's highest level, moved by r²SCAN's step from its k-point to the true top, and the gap of 0.3 eV is HSE06's by our DFT code.", "As the Fermi level rises through the gap, the defect's charge goes from 0 to −1. (0/−1) is shallow: no deeper state of its hole was found, and a hydrogen-like model with a calculated band mass of 0.51 free-electron masses binds it by roughly 0.045 eV. No positive state was found to be stable in the gap (though the crossing (+1/−1) lies only 0.07 eV inside the valence band).", "Counting from the valence-band top, the study from r²SCAN's energies, in the same gap, has (0/−1) shallow, about 0.045 eV from the valence-band top by a hydrogen-like model.", "At a charge of −1, it has 4 P at 2.30 to 2.61 Å, where Si had 4 P at 2.19 to 2.31 Å, and lies 0.3 Å off the site.", "With so narrow a gap in r²SCAN the bands are far from parabolic, so the band mass is rough, and so is a shallow level's depth. Only the nearest neighbours are listed, so longer bonds may be left out.", "In r²SCAN the crystal's bands meet or nearly do, so its step to the valence-band top is rough.", "The remaining notes are on the crystal's structure and ground state.", "The ground state's bands, in r²SCAN, touch or overlap only slightly, and that functional can close a real gap."]}, "run_times": {"this_property": ["Our DFT code, r²SCAN single point (6 atoms, 72 k-points): 7 s on 4 vCPUs (Intel Xeon Platinum 8375C).", "Our DFT code, HSE06 single point with band energies, 2 runs (6 atoms, 135 k-points): 49 s (bands at 5 k-points) and 71 s (bands at 4 k-points) on 16 vCPUs (AMD EPYC).", "Our DFT code, r²SCAN single point with band energies (6 atoms, 144 k-points, bands at 4 k-points): 8 s on 4 vCPUs (Intel Xeon 6975P-C).", "Our DFT code, r²SCAN DFPT permittivity and Born charges with their ground state (6 atoms, 72 k-points): 14 s on one H100 GPU.", "Our DFT code, HSE06 DFPT permittivity and Born charges with their ground state (6 atoms, 72 k-points): 8.4 min on 16 vCPUs (Intel Xeon 6975P-C).", "Our DFT code, r²SCAN DFPT Γ-point phonons with their ground state (6 atoms, 72 k-points): 19 min on 4 vCPUs (Intel Xeon Platinum 8259CL).", "pydefect, finite-size charge corrections, 24 runs: 2 to 3 s each on 4 vCPUs (AMD EPYC), summing to 54 s.", "Its runs, timed or not, include those on the perfect crystal, and the semilocal search for the defect's structures."]}}